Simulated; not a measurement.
{"material": "NiB on GaN(10-10)", "family": "contacts to nitride semiconductors", "design": {"semiconductor": "GaN", "face": "(10-10)", "contact": "NiB"}, "name": "NiB on GaN(10-10)", "semiconductor": "GaN", "semiconductor_face": "(10-10)", "contact": "NiB", "contact_structure": "relaxed from COD 9008947", "contact_space_group": "Cmcm", "spin": "none, so any magnetic order is left out", "terminating_element": null, "segregated_element": null, "method": "Periodic cells of alternating semiconductor and contact, each with two interfaces and its own orientation of the contact, which takes the strain. The learned potential PET-MAD chose each cell's endings and arrangement. Our DFT code then relaxed all but the semiconductor's middle in r²SCAN (PAW, 480 eV). A barrier joins r²SCAN's Fermi level to the bulk's HSE06 band edges through the electrostatic potential in that middle, with spin–orbit coupling in the valence edge. It and the interface energy are means of the cell's two interfaces. The interface energy is against the bulk semiconductor and the strained contact, whose strain energy is the learned potential's, at the chemical potentials given, and against the pure element for any added atoms. A relaxation has settled once its forces are under 0.12 eV/Å and the next step promises under 0.03 eV, or once they are under 0.35 eV/Å and two steps have gained under 0.03 eV.", "check_against_measurements": {"summary": "This method failed its comparison with measurements on such contacts. Against published electron barriers of 13 contacts on GaN and AlN, it was 1.16 eV off (root mean square), though studies of n-type and p-type layers differ by more than that among themselves. Within one study, the difference between two contacts was 1.00 eV off, which is worse than the 0.42 eV of predicting none. AlGaN₂, BN, most compounds and interface energies are unchecked. That comparison came before the search was made to favour stoichiometric faces, and a rerun of most of its cases was still worse than predicting none. The calculated gaps of GaN and AlN are 3.15 and 5.61 eV, against a measured 3.43 (Liu et al., MRS Proceedings) and 6.02 (Physical Review B 82, 075208, 2010). So these values are this method's, and aren't known to be a real contact's.", "properties": {}}, "notes": ["with one cell, the barrier is that of the arrangement found, and another search could give a different one", "every interface is clean and at 0 K; the search lets the outer 3 to 4 Å of each crystal mix, which for a reactive metal can take up most or all of the contact, as that may be only 11 Å thick", "the search is short and can miss the lowest arrangement, and the barriers have no image lowering or band bending", "the k-mesh is shifted to leave out the zone's centre, so states at a band's very edge aren't sampled; a negative barrier means that the Fermi level lies in the band, and its size is rough", "VASP supplied the band edges' small steps from the k-mesh to the true extrema, and the spin–orbit shift"], "electron_barrier_eV": 0.85, "hole_barrier_eV": 2.3, "hse06_band_gap_eV": 3.15, "interface_energy_J_per_m2": 1.11, "values_are": "means over the cells", "cells_without_a_result": 0, "barrier_standard_error_eV": 0.27, "barrier_standard_error_is": "from the 0.27 eV by which such a contact's cells usually scatter", "chemical_potentials_against_the_elements_eV": {"Ga": -0.65, "N": -0.65, "Ni": -0.25, "B": -0.25}, "cells": [{"contact_face": "(021)", "contact_strains_percent": [-0.0, -3.4], "area_angstrom2": 66.2, "formula": "B48Ga64N64Ni50", "electron_barrier_eV": 0.85, "hole_barrier_eV": 2.3, "interface_energy_J_per_m2": 1.11, "k_mesh": [4, 4, 1], "largest_force_eV_per_angstrom": 0.072, "relaxation_settled": true, "thickest_mixed_layer_angstrom": 0.0, "contact_atoms": 98, "contact_atoms_over_3.6_angstrom_from_the_semiconductors": 60, "structure_from_the_learned_potential": {"lattice_angstrom": [[-6.377, 0.0, 0.0], [-3.188, -10.388, 0.0], [-0.443, 0.853, 34.461]], "species": ["Ni", "Ni", "Ni", "Ni", "Ni", "B", "B", "B", "B", "B", "B", "B", "B", "B", "B", "Ni", "Ni", "Ni", "Ni", "Ni", "Ni", "Ni", "Ni", "Ni", "Ni", "B", "B", "B", "B", "Ga", "Ga", "Ga", "N", "Ga", "N", "N", "N", "N", "N", "N", "N", "Ga", "Ga", "Ga", "Ga", "Ga", "Ga", "Ga", "Ga", "N", "N", "N", "N", "N", "N", "N", "N", "Ga", "Ga", "Ga", "Ga", "Ga", "N", "Ga", "N", "Ga", "N", "Ga", "N", "Ga", "N", "Ga", "N", "Ga", "N", "Ga", "N", "Ga", "N", "Ga", "N", "Ga", "N", "Ga", "N", "Ga", "N", "Ga", "N", "Ga", "N", "Ga", "N", "Ga", "N", "Ga", "N", "Ga", "N", "Ga", "N", "Ga", "N", "Ga", "N", "Ga", "N", "Ga", "N", "Ga", "N", "Ga", "N", "Ga", "N", "Ga", "N", "Ga", "N", "Ga", "N", "Ga", "N", "Ga", "N", "Ga", "Ga", "Ga", "Ga", "N", "N", "N", "N", "N", "N", "N", "N", "Ga", "Ga", "Ga", "Ga", "Ga", "Ga", "Ga", "Ga", "N", "N", "N", "N", "N", "N", "N", "N", "Ga", "Ga", "Ga", "Ga", "B", "B", "B", "B", "Ni", "Ni", "Ni", "Ni", "Ni", "Ni", "Ni", "Ni", "Ni", "Ni", "B", "B", "B", "B", "B", "B", "B", "B", "B", "B", "Ni", "Ni", "Ni", "Ni", "Ni", "Ni", "Ni", "Ni", "Ni", "Ni", "B", "B", "B", "B", "B", "B", "B", "B", "B", "B", "Ni", "Ni", "Ni", "Ni", "Ni", "Ni", "Ni", "Ni", "Ni", "Ni", "B", "B", "B", "B", "B", "B", "B", "B", "B", "B", "Ni", "Ni", "Ni", "Ni", "Ni"], "cartesian_positions_angstrom": [[-4.998, -6.915, -14.853], [-2.48, -2.766, -14.82], [-6.95, -4.843, -14.801], [-3.06, -9.018, -14.793], [-4.412, -0.664, -14.792], [-4.47, -2.637, -14.035], [-5.033, -8.884, -14.0], [-6.95, -6.763, -13.968], [-6.379, -0.521, -13.941], [-2.577, -4.655, -13.921], [-6.385, -10.013, -13.386], [-5.803, -3.82, -13.398], [-3.808, -5.821, -13.356], [-8.209, -7.907, -13.33], [-1.309, -1.721, -13.308], [-3.764, -7.753, -12.785], [-3.284, -1.53, -12.709], [-5.671, -5.712, -12.683], [-1.299, -3.627, -12.675], [-5.775, -1.943, -12.665], [-1.898, -6.014, -12.602], [-6.272, -8.13, -12.588], [-8.243, -9.782, -12.574], [-4.558, -10.246, -12.523], [-4.001, -3.9, -12.469], [-8.219, -7.903, -11.519], [-1.573, -1.931, -11.521], [-4.962, -7.26, -11.328], [-4.459, -2.282, -11.238], [-7.945, -5.112, -10.375], [-4.768, -5.032, -10.273], [-8.003, -10.291, -10.221], [-8.063, -7.287, -10.193], [-4.788, -10.288, -10.138], [-1.544, -1.921, -10.066], [-4.833, -7.076, -9.954], [-4.699, -1.928, -9.912], [-6.387, -4.56, -9.27], [-3.133, -4.584, -9.253], [-6.402, -9.748, -9.216], [-3.204, -9.748, -9.173], [-6.465, -7.811, -9.163], [-6.359, -2.624, -9.147], [-3.228, -7.81, -9.129], [-3.08, -2.651, -9.093], [-6.379, -5.197, -7.396], [-3.176, -5.205, -7.381], [-3.195, -0.007, -7.353], [-6.382, -0.012, -7.335], [-6.414, -7.152, -7.361], [-3.196, -7.153, -7.336], [-6.37, -1.968, -7.339], [-3.153, -1.962, -7.314], [-4.779, -4.563, -6.475], [-1.587, -4.561, -6.457], [-4.793, -9.746, -6.444], [-7.974, -9.755, -6.44], [-4.804, -7.791, -6.43], [-4.77, -2.609, -6.423], [-7.985, -7.799, -6.41], [-1.572, -2.61, -6.394], [-1.593, -5.194, -4.596], [-7.973, -7.148, -4.596], [-4.783, -5.19, -4.603], [-4.787, -7.146, -4.607], [-7.97, -10.39, -4.587], [-4.782, -1.958, -4.602], [-4.784, -10.382, -4.589], [-1.59, -1.95, -4.587], [-3.188, -7.789, -3.682], [-3.188, -9.746, -3.682], [-6.377, -7.789, -3.682], [-6.377, -9.746, -3.682], [-6.377, -2.595, -3.682], [-6.377, -4.552, -3.682], [-3.188, -2.595, -3.682], [-3.188, -4.552, -3.682], [-6.377, -5.192, -1.841], [-6.377, -7.148, -1.841], [-3.188, -5.192, -1.841], [-3.188, -7.148, -1.841], [-6.377, -10.386, -1.841], [-3.188, -1.955, -1.841], [-3.188, -10.386, -1.841], [-6.377, -1.955, -1.841], [-7.971, -7.789, -0.92], [-7.971, -9.746, -0.92], [-4.783, -7.789, -0.92], [-4.783, -9.746, -0.92], [-4.783, -2.595, -0.92], [-4.783, -4.552, -0.92], [-1.594, -2.595, -0.92], [-1.594, -4.552, -0.92], [-4.783, -5.192, 0.92], [-4.783, -7.148, 0.92], [-1.594, -5.192, 0.92], [-7.971, -7.148, 0.92], [-4.783, -10.386, 0.92], [-1.594, -1.955, 0.92], [-7.971, -10.386, 0.92], [-4.783, -1.955, 0.92], [-6.377, -7.789, 1.841], [-6.377, -9.746, 1.841], [-3.188, -7.789, 1.841], [-3.188, -9.746, 1.841], [-3.188, -2.595, 1.841], [-3.188, -4.552, 1.841], [-6.377, -2.595, 1.841], [-6.377, -4.552, 1.841], [-3.188, -5.192, 3.682], [-3.188, -7.148, 3.682], [-6.377, -5.192, 3.682], [-6.377, -7.148, 3.682], [-3.188, -10.386, 3.682], [-6.377, -1.955, 3.682], [-6.377, -10.386, 3.682], [-3.188, -1.955, 3.682], [-4.782, -7.783, 4.605], [-4.785, -9.74, 4.602], [-7.97, -7.786, 4.596], [-7.975, -9.741, 4.587], [-1.595, -2.59, 4.589], [-1.593, -4.546, 4.593], [-4.782, -2.599, 4.589], [-4.779, -4.555, 4.608], [-4.804, -0.004, 6.395], [-7.954, -5.199, 6.406], [-1.607, 0.008, 6.423], [-4.763, -5.199, 6.433], [-1.601, -1.948, 6.442], [-4.783, -1.96, 6.443], [-7.967, -7.148, 6.455], [-4.778, -7.152, 6.475], [-6.415, -9.739, 7.318], [-6.368, -4.55, 7.336], [-3.192, -9.738, 7.337], [-3.152, -4.558, 7.354], [-6.383, -2.595, 7.342], [-3.186, -2.604, 7.351], [-3.175, -7.785, 7.39], [-6.382, -7.784, 7.39], [-3.297, -0.021, 9.098], [-6.367, -5.221, 9.132], [-0.024, 0.002, 9.138], [-3.077, -5.222, 9.159], [-6.387, -1.933, 9.184], [-3.212, -1.954, 9.209], [-6.399, -7.15, 9.259], [-3.137, -7.163, 9.265], [-4.863, -9.68, 9.9], [-4.729, -4.571, 9.967], [-1.504, -4.46, 10.088], [-8.029, -9.804, 10.144], [-1.598, -2.43, 10.174], [-4.806, -2.531, 10.196], [-4.77, -7.618, 10.26], [-7.957, -7.722, 10.386], [-5.107, -9.923, 11.241], [-4.61, -4.97, 11.307], [-8.007, -10.294, 11.521], [-1.35, -4.32, 11.524], [-5.032, -1.934, 12.483], [-7.737, -6.208, 12.533], [-5.693, -8.271, 12.554], [-4.001, -6.46, 12.585], [-3.312, -4.073, 12.593], [-1.358, -2.411, 12.63], [-3.106, -0.3, 12.667], [-3.84, -10.281, 12.672], [-8.358, -8.578, 12.753], [-5.836, -4.472, 12.781], [-5.105, -0.097, 13.307], [-1.391, -4.315, 13.307], [-5.836, -6.377, 13.366], [-3.858, -8.373, 13.395], [-3.222, -2.194, 13.389], [-6.406, -1.308, 13.942], [-2.665, -5.451, 13.942], [-7.086, -7.526, 13.949], [-4.578, -3.322, 13.981], [-5.146, -9.564, 14.038], [-2.713, -7.332, 14.794], [-2.014, -1.145, 14.799], [-6.545, -3.197, 14.8], [-7.125, -9.445, 14.816], [-4.612, -5.293, 14.844], [-5.23, -7.722, 15.005], [-4.557, -1.484, 14.948], [-7.15, -5.653, 14.976], [-3.278, -9.805, 15.024], [-2.682, -3.576, 14.983], [-2.742, -5.507, 15.788], [-5.27, -9.677, 15.818], [-4.664, -3.433, 15.786], [-7.209, -7.589, 15.782], [-6.545, -1.365, 15.78], [-4.01, -6.659, 16.336], [-3.366, -0.432, 16.326], [-5.94, -4.582, 16.326], [-8.464, -8.736, 16.333], [-1.466, -2.507, 16.325], [-1.542, -4.453, 17.124], [-4.071, -8.606, 17.14], [-3.452, -2.373, 17.115], [-5.998, -6.528, 17.122], [-5.348, -0.301, 17.121], [-6.608, -8.974, 17.344], [-5.985, -2.743, 17.32], [-2.148, -6.896, 17.336], [-1.516, -0.662, 17.333], [-4.074, -4.812, 17.341], [-4.121, -6.767, 18.131], [-3.502, -0.531, 18.132], [-6.061, -4.684, 18.128], [-8.589, -8.845, 18.134], [-1.6, -2.615, 18.124], [-5.389, -7.921, 18.666], [-4.783, -1.671, 18.647], [-7.323, -5.835, 18.669], [-3.506, -9.99, 18.675], [-2.875, -3.757, 18.683], [-2.922, -5.693, 19.47], [-5.491, -9.872, 19.497], [-4.854, -3.62, 19.485], [-7.37, -7.777, 19.483], [-6.775, -1.542, 19.429]]}, "structure_relaxed_in_r2scan": {"lattice_angstrom": [[-6.377, 0.0, 0.0], [-3.188, -10.388, 0.0], [-0.459, 0.849, 34.424]], "species": ["Ni", "Ni", "Ni", "Ni", "Ni", "B", "B", "B", "B", "B", "B", "B", "B", "B", "B", "Ni", "Ni", "Ni", "Ni", "Ni", "Ni", "Ni", "Ni", "Ni", "Ni", "B", "B", "B", "B", "Ga", "Ga", "Ga", "N", "Ga", "N", "N", "N", "N", "N", "N", "N", "Ga", "Ga", "Ga", "Ga", "Ga", "Ga", "Ga", "Ga", "N", "N", "N", "N", "N", "N", "N", "N", "Ga", "Ga", "Ga", "Ga", "Ga", "N", "Ga", "N", "Ga", "N", "Ga", "N", "Ga", "N", "Ga", "N", "Ga", "N", "Ga", "N", "Ga", "N", "Ga", "N", "Ga", "N", "Ga", "N", "Ga", "N", "Ga", "N", "Ga", "N", "Ga", "N", "Ga", "N", "Ga", "N", "Ga", "N", "Ga", "N", "Ga", "N", "Ga", "N", "Ga", "N", "Ga", "N", "Ga", "N", "Ga", "N", "Ga", "N", "Ga", "N", "Ga", "N", "Ga", "N", "Ga", "N", "Ga", "N", "Ga", "Ga", "Ga", "Ga", "N", "N", "N", "N", "N", "N", "N", "N", "Ga", "Ga", "Ga", "Ga", "Ga", "Ga", "Ga", "Ga", "N", "N", "N", "N", "N", "N", "N", "N", "Ga", "Ga", "Ga", "Ga", "B", "B", "B", "B", "Ni", "Ni", "Ni", "Ni", "Ni", "Ni", "Ni", "Ni", "Ni", "Ni", "B", "B", "B", "B", "B", "B", "B", "B", "B", "B", "Ni", "Ni", "Ni", "Ni", "Ni", "Ni", "Ni", "Ni", "Ni", "Ni", "B", "B", "B", "B", "B", "B", "B", "B", "B", "B", "Ni", "Ni", "Ni", "Ni", "Ni", "Ni", "Ni", "Ni", "Ni", "Ni", "B", "B", "B", "B", "B", "B", "B", "B", "B", "B", "Ni", "Ni", "Ni", "Ni", "Ni"], "cartesian_positions_angstrom": [[-4.976, -6.906, -14.828], [-2.473, -2.747, -14.79], [-6.931, -4.832, -14.779], [-3.041, -8.991, -14.79], [-4.389, -0.66, -14.775], [-4.471, -2.623, -14.019], [-5.016, -8.887, -13.992], [-6.933, -6.763, -13.967], [-6.373, -0.501, -13.93], [-2.568, -4.651, -13.912], [-6.371, -10.01, -13.386], [-5.807, -3.806, -13.379], [-3.788, -5.816, -13.32], [-8.201, -7.892, -13.327], [-1.301, -1.71, -13.318], [-3.761, -7.767, -12.76], [-3.28, -1.529, -12.691], [-5.667, -5.718, -12.674], [-1.32, -3.612, -12.66], [-5.79, -1.931, -12.631], [-1.882, -6.019, -12.578], [-6.272, -8.143, -12.562], [-8.253, -9.767, -12.572], [-4.568, -10.266, -12.485], [-4.016, -3.897, -12.425], [-8.191, -7.863, -11.516], [-1.554, -1.915, -11.521], [-4.976, -7.231, -11.343], [-4.472, -2.267, -11.242], [-7.956, -5.081, -10.384], [-4.771, -5.004, -10.315], [-8.007, -10.268, -10.25], [-8.064, -7.257, -10.17], [-4.793, -10.267, -10.153], [-1.54, -1.895, -10.044], [-4.835, -7.066, -9.958], [-4.699, -1.915, -9.906], [-6.386, -4.542, -9.268], [-3.142, -4.558, -9.24], [-6.407, -9.728, -9.209], [-3.204, -9.731, -9.165], [-6.464, -7.792, -9.173], [-6.36, -2.609, -9.153], [-3.231, -7.795, -9.142], [-3.077, -2.628, -9.102], [-6.379, -5.185, -7.417], [-3.178, -5.192, -7.399], [-3.197, 0.005, -7.373], [-6.382, -0.001, -7.352], [-6.412, -7.14, -7.354], [-3.198, -7.142, -7.333], [-6.368, -1.957, -7.329], [-3.155, -1.95, -7.306], [-4.781, -4.556, -6.469], [-1.586, -4.554, -6.454], [-4.794, -9.739, -6.441], [-7.974, -9.747, -6.436], [-4.804, -7.783, -6.439], [-4.769, -2.602, -6.43], [-7.986, -7.791, -6.42], [-1.572, -2.602, -6.402], [-1.593, -5.192, -4.61], [-7.973, -7.147, -4.59], [-4.784, -5.189, -4.616], [-4.787, -7.146, -4.601], [-7.97, -10.388, -4.6], [-4.781, -1.957, -4.595], [-4.785, -10.38, -4.602], [-1.59, -1.949, -4.581], [-3.188, -7.789, -3.682], [-3.188, -9.746, -3.682], [-6.377, -7.789, -3.682], [-6.377, -9.746, -3.682], [-6.377, -2.595, -3.682], [-6.377, -4.552, -3.682], [-3.188, -2.595, -3.682], [-3.188, -4.552, -3.682], [-6.377, -5.192, -1.841], [-6.377, -7.148, -1.841], [-3.188, -5.192, -1.841], [-3.188, -7.148, -1.841], [-6.377, -10.386, -1.841], [-3.188, -1.955, -1.841], [-3.188, -10.386, -1.841], [-6.377, -1.955, -1.841], [-7.971, -7.789, -0.92], [-7.971, -9.746, -0.92], [-4.783, -7.789, -0.92], [-4.783, -9.746, -0.92], [-4.783, -2.595, -0.92], [-4.783, -4.552, -0.92], [-1.594, -2.595, -0.92], [-1.594, -4.552, -0.92], [-4.783, -5.192, 0.92], [-4.783, -7.148, 0.92], [-1.594, -5.192, 0.92], [-7.971, -7.148, 0.92], [-4.783, -10.386, 0.92], [-1.594, -1.955, 0.92], [-7.971, -10.386, 0.92], [-4.783, -1.955, 0.92], [-6.377, -7.789, 1.841], [-6.377, -9.746, 1.841], [-3.188, -7.789, 1.841], [-3.188, -9.746, 1.841], [-3.188, -2.595, 1.841], [-3.188, -4.552, 1.841], [-6.377, -2.595, 1.841], [-6.377, -4.552, 1.841], [-3.188, -5.192, 3.682], [-3.188, -7.148, 3.682], [-6.377, -5.192, 3.682], [-6.377, -7.148, 3.682], [-3.188, -10.386, 3.682], [-6.377, -1.955, 3.682], [-6.377, -10.386, 3.682], [-3.188, -1.955, 3.682], [-4.782, -7.785, 4.618], [-4.784, -9.742, 4.597], [-7.971, -7.787, 4.611], [-7.975, -9.742, 4.582], [-1.595, -2.591, 4.602], [-1.592, -4.547, 4.586], [-4.782, -2.599, 4.602], [-4.778, -4.556, 4.6], [-4.803, -0.002, 6.406], [-7.952, -5.2, 6.412], [-1.607, 0.008, 6.433], [-4.762, -5.201, 6.44], [-1.6, -1.95, 6.44], [-4.78, -1.96, 6.441], [-7.966, -7.15, 6.455], [-4.776, -7.154, 6.472], [-6.413, -9.738, 7.315], [-6.365, -4.55, 7.326], [-3.193, -9.737, 7.335], [-3.153, -4.557, 7.341], [-6.382, -2.595, 7.358], [-3.185, -2.604, 7.372], [-3.176, -7.784, 7.413], [-6.379, -7.784, 7.411], [-3.3, -0.02, 9.111], [-6.368, -5.217, 9.137], [-0.022, 0.002, 9.15], [-3.075, -5.214, 9.162], [-6.38, -1.932, 9.176], [-3.205, -1.951, 9.208], [-6.392, -7.143, 9.255], [-3.14, -7.153, 9.267], [-4.866, -9.696, 9.901], [-4.728, -4.574, 9.954], [-1.507, -4.451, 10.056], [-8.032, -9.788, 10.126], [-1.587, -2.422, 10.204], [-4.802, -2.528, 10.218], [-4.769, -7.587, 10.31], [-7.952, -7.713, 10.4], [-5.112, -9.875, 11.255], [-4.607, -4.945, 11.312], [-8.03, -10.26, 11.531], [-1.372, -4.343, 11.517], [-5.028, -1.91, 12.457], [-7.736, -6.18, 12.519], [-5.677, -8.261, 12.516], [-3.999, -6.446, 12.582], [-3.321, -4.051, 12.568], [-1.353, -2.424, 12.606], [-3.127, -0.278, 12.668], [-3.831, -10.274, 12.641], [-8.324, -8.576, 12.73], [-5.848, -4.439, 12.751], [-5.12, -0.097, 13.309], [-1.404, -4.313, 13.32], [-5.854, -6.367, 13.348], [-3.845, -8.374, 13.373], [-3.233, -2.182, 13.38], [-6.415, -1.314, 13.926], [-2.68, -5.44, 13.945], [-7.083, -7.521, 13.946], [-4.596, -3.309, 13.978], [-5.145, -9.569, 14.026], [-2.723, -7.34, 14.772], [-2.03, -1.145, 14.776], [-6.565, -3.212, 14.797], [-7.135, -9.453, 14.795], [-4.638, -5.292, 14.814], [-5.223, -7.716, 14.959], [-4.561, -1.472, 14.925], [-7.163, -5.65, 14.962], [-3.28, -9.806, 15.0], [-2.698, -3.571, 14.967], [-2.764, -5.508, 15.778], [-5.281, -9.676, 15.8], [-4.683, -3.431, 15.774], [-7.214, -7.601, 15.762], [-6.56, -1.375, 15.765], [-4.019, -6.656, 16.317], [-3.371, -0.435, 16.31], [-5.956, -4.582, 16.311], [-8.47, -8.739, 16.311], [-1.479, -2.506, 16.316], [-1.563, -4.455, 17.098], [-4.084, -8.608, 17.094], [-3.476, -2.376, 17.091], [-6.007, -6.537, 17.085], [-5.367, -0.31, 17.086], [-6.599, -8.972, 17.336], [-5.988, -2.738, 17.329], [-2.143, -6.889, 17.328], [-1.512, -0.652, 17.332], [-4.08, -4.8, 17.344], [-4.12, -6.763, 18.113], [-3.51, -0.527, 18.112], [-6.066, -4.683, 18.111], [-8.592, -8.841, 18.108], [-1.611, -2.605, 18.113], [-5.386, -7.915, 18.645], [-4.79, -1.672, 18.632], [-7.319, -5.832, 18.644], [-3.505, -9.974, 18.653], [-2.883, -3.74, 18.67], [-2.924, -5.69, 19.454], [-5.5, -9.878, 19.483], [-4.873, -3.629, 19.5], [-7.373, -7.778, 19.462], [-6.792, -1.535, 19.42]]}}], "notes_on_the_results": {"known_limit": "This design's search didn't favour stoichiometric faces.", "notes": ["the chemical potentials given are in the middle of the range that the two crystals allow; the search could add or remove atoms at those, as if from a reservoir, and the interface energy includes what that gained; had the two crystals been their only source, with pure elements left over, the same cells would give about 1.2 J/m², or less if those elements reacted in turn"]}, "run_times": ["structure search with the learned potential PET-MAD, 6 runs (109 to 264 atoms): 561 to 1,337 s each on 16 vCPUs (AMD EPYC).", "r²SCAN relaxation in our DFT code (226 atoms): 362 s on 16 vCPUs (AMD EPYC).", "r²SCAN single point in our DFT code (226 atoms): 2,154 s on 16 vCPUs (AMD EPYC)."]}